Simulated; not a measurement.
{"formula": "Sr2Ge", "space_group": "Pnma", "property": "surface energy and band edges", "of": {"face": "(0 0 1)", "termination": "Sr, with Ge at 0.70 Å beneath it as cut"}, "method": {"name": "r²SCAN on a slab, with HSE06 for the band edges that are marked so", "program": "dft", "known_error": "In our tests on ten faces, ionisation energies were on average 0.4 eV off in HSE06 and 0.8 in r²SCAN, and up to 1.1 and 1.7 too low (MgO), and seven faces' affinities 0.3 and 0.4 eV off on average, and up to 0.9 and 1.2; the surface energy is untested."}, "notes": ["The band edges are the crystal's own, and leave out the face's states in the gap.", "The cut breaks 14.2 Sr–Sr (3.76 to 4.04 Å) and 4.7 Sr–Ge (3.18 Å) bonds per nm², besides 9.5 Sr–Ge (3.85 Å) contacts, for the two new faces together.", "The Sr–Sr pairs were taken for bonds by their distances alone. Here those atoms are at most weakly bonded to each other, so those pairs are better read as contacts.", "The slab is bare and stoichiometric. A learned potential (PET-OMat) chose its cut and starting positions, from which r²SCAN relaxed it, with its middle held. A reconstruction may have been missed."], "values": {"surface_energy_J_per_m2": 0.57, "ionisation_energy_eV": 2.44, "electron_affinity_eV": 1.77, "ionisation_energy_hse06_eV": 2.51, "electron_affinity_hse06_eV": 1.7, "gap_at_face_eV": 0.26, "empty_surface_states_below_conduction_bottom_eV": 0.41, "tensile_surface_stress_averaged_over_directions_N_per_m": 0.1, "outer_atoms_move_out_from_slab_middle_A": {"Sr": -0.08}}, "structure": {"cell": {"a": 8.161, "b": 5.166, "c": 9.586}, "sites": [["Sr", "4c", 0.018, 0.25, 0.1737], ["Sr", "4c", 0.1502, 0.25, 0.5793], ["Ge", "4c", 0.2533, 0.25, 0.8994]], "relaxed_in": "r²SCAN", "starting_structure": "a measured one from the Crystallography Open Database", "slab": {"atoms": 36, "thickness_A": 28.8, "surface_cell": {"a": 5.17, "b": 8.16, "gamma": 90.0}}}, "ground_state": {"method": "r²SCAN", "program": "dft", "energy_above_hull_meV_per_atom": 0, "magnetic_order": "none"}, "notes_on_the_results": {"notes": ["The remaining notes are on the crystal's structure and ground state.", "At its size, the gap in r²SCAN is typically 20 to 40% too narrow, by our tests, and can be under half the real one."]}, "run_times": {"this_property": ["The learned potential PET-OMat, first guess at the structure, which DFT may not use (12 atoms): 10 s on 4 vCPUs (AMD EPYC).", "The learned potential PET-OMat, screening and relaxations of candidate slabs, 3 runs (at most 128 atoms): from 60 s (1 face) to 5.3 min (13 faces) on 16 vCPUs (AMD EPYC), summing to 7.5 min.", "r²SCAN relaxation in a fixed cell, 12 runs (cell with vacuum): from 15 s (24 atoms, 21 k-points, 2 steps) to 79 s (36 atoms, 21 k-points, 5 steps) on 16 vCPUs (AMD EPYC), summing to 7.8 min.", "r²SCAN single point, 13 runs: from 14 s (24 atoms, 18 k-points, cell with vacuum) to 2.5 min (36 atoms, 55 k-points, cell with vacuum) on 16 vCPUs (AMD EPYC), summing to 9.8 min.", "r²SCAN single point, 8 runs: from 16 s (12 atoms, 90 k-points) to 51 s (24 atoms, 8 k-points, cell with vacuum) on 4 vCPUs (AMD EPYC), summing to 3.8 min.", "r²SCAN single point with band energies, 4 runs (36 atoms, cell with vacuum): from 43 s (18 k-points, bands at 18 k-points) to 77 s (24 k-points, bands at 22 k-points) on 16 vCPUs (AMD EPYC), summing to 3.8 min.", "r²SCAN single point with band energies (12 atoms, 54 k-points, bands at 1 k-point): 11 s on 4 vCPUs (AMD EPYC).", "HSE06 single point with band energies (12 atoms, 54 k-points, bands at 3 k-points): 28 s on 32 vCPUs (AMD EPYC).", "HSE06 single point, 5 runs (24 atoms, 8 k-points, cell with vacuum): 9.4 to 19 min each on 16 vCPUs (AMD EPYC), summing to 65 min.", "Together these used 25 vCPU-hours.", "These runs were for 5 cuts of its faces together."]}}